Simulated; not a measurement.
{"formula": "PdS", "space_group": "P4_2/m", "property": "self-trapping of a carrier as a small polaron", "of": {"carrier": "electron"}, "method": {"name": "r²SCAN supercell at one k-point, searched from several distortions in PBEsol, with the carrier's self-interaction avoided by taking its energy from an orbital of the distorted, neutral cell and its forces from a run with a twentieth of it", "program": "VASP 6.6.1, with our DFT code for the permittivities", "known_error": "In 34 cases in oxides and halides, of which only three were free holes, it agreed with measurement on whether a carrier traps itself."}, "notes": ["A starting distortion around a single atom was calculated for Pd, and for no other element."], "caution": "The crystal's structure or ground state is in some doubt; see the notes after the results.", "structure": {"cell": {"a": 6.474, "c": 6.636}, "sites": [["Pd", "2c", 0, 0.5, 0], ["Pd", "2e", 0, 0, 0.25], ["Pd", "4j", 0.4681, 0.2573, 0], ["S", "8k", 0.193, 0.3079, 0.2287]], "relaxed_in": "r²SCAN", "starting_structure": "a measured one from the Crystallography Open Database"}, "values": {"trapping_energy_eV": 0.0}, "ground_state": {"method": "r²SCAN", "program": "our DFT code", "energy_above_hull_meV_per_atom": 0, "magnetic_order": "none"}, "notes_on_the_results": {"notes": ["The supercell has 64 atoms, and its images lie 11.3 Å apart. In that cell, at one mean-value k-point, away from Γ, VASP relaxed four starting distortions with PBEsol, in which none bound the electron, and then the likeliest of them with r²SCAN. In r²SCAN, at that k-point, the undistorted cell's lowest empty orbital is 70% on Pd and 30% on S, counting only what lies within spheres about the atoms, which would miss much of it if it is s-like.", "No self-trapped electron was found. From the likeliest starting structure it spread too far to count as localised in both functionals, even when the forces that it exerts on the atoms were artificially increased. So the trapping energy is given as 0. A large polaron, wider than the cell, isn't ruled out.", "The remaining notes are on the crystal's structure and ground state.", "In r²SCAN, a gap as narrow as this crystal's is often half the real one, or less."]}, "run_times": {"this_property": ["Our DFT code, r²SCAN single point (16 atoms, 36 k-points): 7 s on 4 vCPUs (Intel Xeon 6975P-C).", "Our DFT code, r²SCAN DFPT permittivity and Born charges with their ground state (16 atoms, 32 k-points): 11 min on 4 vCPUs (Intel Xeon Platinum 8488C).", "Our DFT code, r²SCAN DFPT Γ-point phonons with their ground state (16 atoms, 32 k-points): 68 min on 4 vCPUs (Intel Xeon Platinum 8259CL)."]}}